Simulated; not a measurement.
{"formula": "Sc5MgIr6", "space_group": "Immm", "property": "electric field gradients and quadrupole couplings", "method": {"name": "r²SCAN", "program": "dft", "known_error": "These runs use's own PAW data, which differ from the ground state's."}, "notes": ["The gradients are for atoms at rest. Vzz is the tensor's principal value of largest size. A coupling is the size of eQVzz/h, for the isotope's tabulated quadrupole moment Q (Stone, IAEA, INDC(NDS)-0833, 2021). A site's number counts its element's sites in the structure's order.", "Spin–orbit coupling is left out, which can move the gradients at and beside Ir. In our tests it moved some heavy elements' by next to nothing, and Bi's in Bi₂Se₃ by over half."], "caution": "Some of these results are doubtful; see the notes after them.", "structure": {"cell": {"a": 4.51, "b": 6.39, "c": 13.521}, "sites": [["Sc", "2a", 0, 0, 0], ["Sc", "4i", 0, 0, 0.3374], ["Sc", "4j", 0.5, 0, 0.1672], ["Mg", "2d", 0.5, 0, 0.5], ["Ir", "4h", 0, 0.2524, 0.5], ["Ir", "8l", 0, 0.2491, 0.1673]], "relaxed_in": "r²SCAN", "starting_structure": "a calculated one from the Alexandria database"}, "values": {"sites": {"Sc1": {"Vzz_1e21_V_per_m2": -0.78, "asymmetry": 0.45, "isotope": "45Sc", "quadrupole_coupling_size_MHz": 4.16, "highest_NQR_line_MHz": 0.873}, "Sc2": {"Vzz_1e21_V_per_m2": null}, "Sc3": {"Vzz_1e21_V_per_m2": null}, "Mg": {"Vzz_1e21_V_per_m2": 0.03}, "Ir1": {"Vzz_1e21_V_per_m2": 5.17, "asymmetry": 0.61, "Vzz_axis": "along c", "isotope": "191Ir", "quadrupole_coupling_size_MHz": 102, "highest_NQR_line_MHz": 54.1}, "Ir2": {"Vzz_1e21_V_per_m2": -4.19, "asymmetry": 0.37, "Vzz_axis": "along its bonds to Mg and Sc", "isotope": "191Ir", "quadrupole_coupling_size_MHz": 82.7, "highest_NQR_line_MHz": 42.3}}}, "ground_state": {"method": "r²SCAN", "program": "dft", "energy_above_hull_meV_per_atom": 0, "magnetic_order": "none"}, "notes_on_the_results": {"notes": ["In 10²¹ V/m², Vzz comes out as +0.33 (asymmetry 0.43) at Sc2 and +0.03 (asymmetry 0.07) at Sc3. That isn't given as a value, since it changes much with the k-points.", "At Ir1, a coarser mesh of k-points changes the gradient by 5%.", "At Ir2, a coarser mesh of k-points changes the gradient by 8%.", "By Löwdin's projections in the DFT code, Ir1's d orbitals hold 8.22 electrons, and dxy + dx²−y² − (dxz + dyz)/2 − dz² is +0.06, with z along the axis of Vzz; Ir2's d orbitals hold 8.17 electrons, and dxy + dx²−y² − (dxz + dyz)/2 − dz² is −0.05, with z along the axis of Vzz. These counts move charge from anions to cations, so they compare only between sites with like neighbours, and to about 0.03 electron. A positive imbalance makes Vzz more positive, but uneven p orbitals, which aren't counted, often outweigh it.", "The gradient at Ir1 and Ir2 is less sure than the known error says.", "At Sc1 and Mg, a coarser mesh of k-points may change the gradient by up to a quarter, or by 0.04 × 10²¹ V/m² where it is small.", "At Mg the asymmetry comes out as 0.13, and 25Mg's coupling and highest NQR line as 0.155 and 0.046 MHz. Only Vzz is given as a value, and it shows only that the gradient is near zero, since in a metal so small a one may be mostly the k-mesh's noise."]}, "run_times": {"this_property": ["r²SCAN single point with electric field gradients (12 atoms, 960 k-points): 68 s on 4 vCPUs (Intel Xeon).", "r²SCAN single point with electric field gradients on a coarser k-mesh as a check (12 atoms, 480 k-points): 74 s on 4 vCPUs (Intel Xeon).", "r²SCAN single point (12 atoms, 480 k-points): 14 s on 16 vCPUs (AMD EPYC).", "Together these used 13 vCPU-minutes."]}}